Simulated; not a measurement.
{"formula": "Fe2Rh5Al", "space_group": "Pbam", "property": "relaxed structure and formation energy", "method": {"name": "r²SCAN", "program": "dft", "known_error": "On magnetic metals in our tests, it missed measured formation enthalpies by 0.08 eV per atom and volumes by 2% on average. Its competing phases and elements may have used any of our builds. Put on one zero, their energies agreed within 0.13 meV per atom in nine of ten, but about one magnetic run in fifty ended in another state."}, "notes": ["A learned potential took the relaxation's first steps, and DFT finished it. No distortion of lower symmetry was looked for, except any that an order of spins or orbitals brings, so the crystal may be unstable against one.", "The hull is built from a list of measured and predicted phases of these elements, in the same method. Most of those were relaxed by a learned potential and then loosely by DFT, which in a few left the potential's cell as it was.", "In our tests the cohesive energies of 22 transition metals missed by 0.4 eV per atom on average, and a compound carries its elements' errors in proportion.", "The states at the Fermi level are averaged over about 0.1 eV.", "A label such as Rh1 counts that element's sites, in the structure's order.", "The formation energy is relative to ferromagnetic bcc Fe, fcc Rh and fcc Al.", "Our list of phases has no other structure of this formula, so none was compared.", "r²SCAN puts the magnetic metals Cr, Fe and Co too low in energy beside many of their compounds, so one that has been made can seem unstable, most of all where that element is among its competing phases. In our tests, the formation energies of CoSb, Co₂P, Zr₂Co, HfCo₂, FeGe, FeSi and Cr₃Si lay about 0.1 to 0.2 eV per atom above measured ones, but those of Pt's alloys with Cr or Fe (CrPt₃, FePt, FePt₃ and Fe₃Pt) lay about as far below.", "The calculation leaves out spin–orbit coupling, which is strong on Rh, and can change or remove the moments, and with them the order and any gap.", "r²SCAN can give a metal moments that are too large, or that the real one lacks, and can choose the wrong order."], "values": {"formation_energy_eV_per_atom": -0.371, "energy_above_hull_meV_per_atom": 51, "cohesive_energy_eV_per_atom": 5.39, "band_gap_eV": 0.0, "states_at_fermi_level_per_eV_per_atom": 0.58, "unenhanced_sommerfeld_coefficient_mJ_per_K2_per_mol_of_atoms": 1.37, "density_g_per_cm3": 10.05, "volume_Å3_per_atom": 13.5, "magnetic_order": "ferromagnetic", "kind_of_order_is_decided_in_this_method": true, "net_moment_μB_per_formula_unit": 9.64, "dimensions_of_bonding": 3, "is_polar": false, "nearest_neighbours_Å": {"Rh–Al": 2.48, "Fe–Rh": 2.56}, "neighbours": {"Fe": "10 Rh at 2.56 to 2.83 Å and 2 Al at 3.00 Å", "Rh1": "4 Fe at 2.60 Å, 2 Al at 2.61 Å and 8 Rh (2 at 2.74, 4 at 2.88 and 2 at 3.14 Å)", "Rh2": "2 Al at 2.51 Å, 4 Fe at 2.57 to 2.67 Å and 7 Rh at 2.77 to 2.94 Å", "Rh3": "1 Al at 2.48 Å, 4 Fe (2 at 2.56 and 2 at 2.83 Å) and 8 Rh at 2.62 to 3.14 Å", "Al": "8 Rh (2 at 2.48, 4 at 2.51 and 2 at 2.61 Å) and 4 Fe at 3.00 Å"}, "shortest_distances_of_other_pairs_Å": {"Fe–Fe": 3.24}, "lowest_mixture_of_other_formulas": [{"formula": "Rh2FeAl", "space_group": "Fm-3m", "share_of_atoms": 0.5, "formation_energy_eV_per_atom": -0.721, "structure_is_from": "the Materials Project"}, {"formula": "FeRh7", "space_group": "Fm-3m", "share_of_atoms": 0.333, "formation_energy_eV_per_atom": -0.065, "structure_is_from": "Alexandria"}, {"formula": "FeRh", "space_group": "Pm-3m", "share_of_atoms": 0.167, "formation_energy_eV_per_atom": -0.235, "structure_is_from": "the Materials Project"}], "energy_above_that_mixture_meV_per_atom": 51}, "structure": {"cell": {"a": 5.223, "b": 10.157, "c": 4.071}, "sites": [["Fe", "4g", 0.1673, 0.134, 0], ["Rh", "2b", 0, 0, 0.5], ["Rh", "4g", 0.1772, 0.3878, 0], ["Rh", "4h", 0.1151, 0.7372, 0.5], ["Al", "2d", 0, 0.5, 0.5]], "relaxed_in": "r²SCAN", "before_relaxation": {"source": "a calculated one from the Alexandria database", "space_group": "Pbam", "cell": {"a": 5.292, "b": 10.412, "c": 3.998}, "sites": [["Fe", "4g", 0.1806, 0.1367, 0], ["Rh", "2b", 0, 0, 0.5], ["Rh", "4g", 0.1878, 0.389, 0], ["Rh", "4h", 0.0823, 0.7435, 0.5], ["Al", "2d", 0, 0.5, 0.5]]}}, "run_times": {"relaxation_and_ground_state": ["The learned potential PET-OMat, first guess at the structure, which DFT may not use (16 atoms): 12 s on 4 vCPUs (AMD EPYC).", "r²SCAN single point, 2 runs (16 atoms): 23 s (48 k-points, spin-polarised) and 47 s (210 k-points, light settings) on 4 vCPUs (Intel Xeon).", "r²SCAN single point, 20 runs (spin-polarised): from 16 s (16 atoms, 240 k-points, light settings) to 2.0 min (64 atoms, 60 k-points, light settings) on 16 vCPUs, summing to 12 min.", "r²SCAN relaxation, 3 runs (spin-polarised): from 30 s (16 atoms, 180 k-points, 7 steps) to 2.0 min (32 atoms, 96 k-points, 6 steps) on 16 vCPUs (Intel Xeon), summing to 3.5 min.", "r²SCAN single point with band energies (16 atoms, 400 k-points, bands at 197 k-points, spin-polarised): 51 s on 16 vCPUs (Intel Xeon).", "Together these used 4.6 vCPU-hours."]}}